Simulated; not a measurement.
{"material": "amorphous Si₅₉N₃₆H₅ at 2.569 g/cm³", "nominal_atomic_percent": {"H": 5.0, "N": 36.0, "Si": 59.0}, "how_its_cells_were_made": "Learned potentials (NEPs) cooled 6 melts of about 103 atoms (starting temperature 3300 to 3900 K) at 7.7 to 34 K/ps, at the stated density. Of several coolings of each, the amorphous one of lowest energy was annealed by the learned potential PET-MAD. The amorphous ones were 6 from NEP89. VASP, in r²SCAN+rVV10 without spin, then relaxed each glass's atoms at 0 K. Springs hindered gas molecules from forming while it was hot. The density is an input. So fast a quench leaves far more dangling bonds than a real film has, and the composition may really crystallise or unmix.", "cell": "Number 1 of 6. One cell's values scatter about the glass's.", "atoms_in_the_cell": {"H": 5, "N": 37, "Si": 61}, "structure": {"method": "A learned potential's quench, last relaxed in r²SCAN+rVV10 by our DFT code.", "cubic_cell_side_angstrom": 11.307, "positions_angstrom": {"H": [[5.67, 1.57, 6.39], [8.6, 2.76, 0.49], [7.24, 10.25, 10.76], [6.2, 9.33, 0.91], [3.5, 4.91, 2.12]], "N": [[8.27, 5.03, 1.58], [1.33, 3.63, 3.01], [3.59, 3.94, 11.04], [11.06, 8.77, 3.63], [0.88, 4.67, 9.4], [3.88, 1.69, 1.79], [9.65, 9.07, 10.18], [10.01, 10.45, 1.32], [1.21, 6.45, 2.64], [7.9, 6.91, 10.51], [6.42, 8.4, 1.27], [6.15, 3.08, 1.18], [6.85, 4.58, 8.75], [9.95, 5.97, 3.87], [9.37, 7.66, 1.59], [2.75, 11.14, 0.19], [11.17, 6.77, 11.15], [1.41, 1.93, 0.7], [9.4, 4.77, 10.21], [0.56, 10.75, 10.44], [1.35, 11.25, 2.74], [7.3, 6.82, 3.4], [5.68, 9.14, 3.98], [2.94, 3.28, 8.32], [3.18, 6.04, 9.0], [2.77, 6.56, 0.33], [7.15, 0.25, 4.87], [1.39, 8.83, 1.29], [5.1, 7.69, 10.17], [10.0, 11.2, 4.18], [9.49, 0.8, 10.86], [10.55, 1.83, 2.25], [10.93, 4.12, 0.71], [5.58, 5.77, 0.66], [7.99, 0.88, 2.26], [2.5, 8.72, 9.99], [8.24, 9.51, 3.22]], "Si": [[9.49, 7.59, 11.13], [6.25, 7.47, 6.82], [3.5, 6.12, 7.2], [8.78, 6.34, 2.61], [8.71, 8.17, 6.56], [1.22, 7.11, 0.99], [11.17, 10.47, 7.21], [3.66, 0.32, 8.23], [6.87, 8.45, 2.95], [1.95, 1.82, 8.51], [10.25, 10.52, 10.91], [2.42, 0.8, 1.56], [0.42, 2.95, 1.63], [6.49, 10.65, 9.53], [2.66, 4.47, 9.53], [9.11, 1.58, 9.29], [4.71, 8.03, 5.01], [5.6, 10.82, 4.48], [4.63, 2.53, 0.37], [6.31, 7.23, 11.3], [8.3, 11.19, 3.68], [4.79, 1.42, 3.26], [3.87, 0.03, 5.9], [1.82, 9.75, 11.16], [2.2, 5.12, 3.22], [9.43, 0.85, 1.3], [9.43, 9.43, 8.4], [5.87, 5.13, 7.35], [8.18, 5.61, 9.3], [5.34, 1.37, 9.65], [1.54, 0.9, 10.62], [1.59, 8.96, 6.85], [1.37, 9.52, 2.93], [0.12, 6.92, 3.98], [1.29, 6.7, 6.31], [6.87, 2.19, 2.62], [7.1, 2.77, 8.59], [7.16, 1.57, 6.25], [11.03, 1.57, 7.71], [11.18, 3.4, 6.18], [3.54, 2.22, 5.13], [9.46, 4.75, 5.17], [10.25, 9.72, 5.18], [9.21, 4.1, 0.49], [11.31, 0.88, 3.5], [3.91, 5.34, 0.67], [6.25, 5.36, 3.81], [2.79, 9.41, 4.94], [1.29, 2.6, 4.51], [5.41, 8.67, 8.74], [3.4, 7.28, 10.16], [7.52, 3.5, 4.59], [8.09, 11.28, 7.97], [9.68, 9.16, 2.36], [4.13, 5.74, 4.73], [11.06, 5.12, 10.59], [3.86, 3.87, 6.87], [6.52, 4.7, 1.64], [9.38, 6.03, 7.25], [3.16, 9.41, 8.5], [0.24, 5.11, 7.73]]}}, "density": {"method": "It's an input.", "g_per_cm3": 2.57}, "pressure": {"method": "The static pressure at that density, in r²SCAN+rVV10 by our DFT code.", "known_error": "It was within 1.5 GPa of VASP's in 19 films. It depends on the quench, and isn't a prediction of a deposited film's stress.", "gpa": -4.1}, "thermal_conductivity": {"method": "Calculated by the harmonic theory of Allen and Feldman, in r²SCAN+rVV10 without spin, by our plane-wave PAW DFT code. That relaxed the cell's atoms again at its volume, to 0.003 eV/Å, and found its force constants by perturbation theory, at 500 eV and the k-point (¼, ¼, ¼). They were interpolated to 4×4×4 wavevectors, with the long-ranged forces of the Born charges. A mode's diffusivity sums its couplings to the others by the heat flux, and we gave that sum's delta function a Gaussian's standard deviation of 1.4 meV, which is four spacings of the lower half of the modes. The modes have Bose–Einstein statistics, and the structure is frozen at every temperature. Anharmonicity, the long free paths of sound waves, any electrons' heat and a film's interfaces are left out.", "known_error": "It failed its check, and can read far too low. For 17 films of silicon nitride, silicon and carbon at room temperature, it gave a median 0.7 of the measured value, and 0.4 to 1.0 for eight in ten. It told them apart no better than one constant does. Hydrogenated silicon came out at a third of the measured value, and a bulk diamond-like carbon at under a tenth. Three carbon films read 0.8 to 1.5 at room temperature, and 0.4 to 0.9 at 100 K.", "cautions": ["Some of these results are doubtful; see the notes after them."], "at_300_k_w_per_m_k": 0.961, "along_x_y_and_z_at_300_k_w_per_m_k": [0.965, 1.08, 0.842], "by_temperature_w_per_m_k": {"100 K": 0.475, "150 K": 0.679, "200 K": 0.812, "250 K": 0.901, "300 K": 0.961, "400 K": 1.04, "500 K": 1.08, "600 K": 1.1}, "notes_on_the_results": {"cautions": ["In this cell, halving or doubling the Gaussian changes the value at 300 K by 11%.", "In this cell, halving or doubling the Gaussian changes the value at 100 K by 22%."]}}, "dielectric_response": {"method": "Perturbation theory in r²SCAN+rVV10 by our DFT code, on a shifted 2×2×2 mesh, with the ions' part from the harmonic modes at Γ. One soft mode can dominate that part in a cell.", "known_error": "These weren't checked against measurements, and defect levels in a quenched cell's gap can inflate them. In 16 cells the electronic constant was a median 7% above that of a method in VASP, and the static one 11%.", "electronic_dielectric_constant": 9.08, "static_dielectric_constant": 12.9, "mean_born_charges_e": {"H": -0.46, "N": -3.04, "Si": 1.88}}, "run_times": ["r²SCAN+rVV10 relaxation, perturbation theory with a field and Allen–Feldman sums in our DFT code (103 atoms): 783 s on 16 vCPUs (AMD EPYC)."]}